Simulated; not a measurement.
{"formula": "K2Pa2PuTe6", "space_group": "C2/m", "property": "magnetic ground state among collinear orders", "method": {"name": "r²SCAN+rVV10", "program": "dft", "known_error": "On compounds of Ce, Yb and the actinides in our tests, it told rightly whether a magnet has a net moment or is an antiferromagnet in 29 of 41, and gave moments to 30 of 43 that have no magnetic order."}, "notes": ["The moments are spins alone, and a site's is that within a sphere whose radius is about 0.4 of its atom's shortest bond.", "A label such as Te1 counts that element's sites, in the structure's order.", "The values with spin–orbit coupling rest on a further run, with no atom moved and the spins started along c. All the others leave it out. A small change in an actinide's spin doesn't show that the coupling matters little.", "The polarisation is averaged over about 0.1 eV.", "Few compounds of Pa have been made, so a missing competing phase is likelier than usual.", "A partly filled 5f shell has several states in r²SCAN, and a calculation can end in one that is up to 0.1 eV per atom above the lowest, with another gap and another ranking of the magnetic orders. In our tests, r²SCAN's volumes for metals with moments on uranium, plutonium or americium ran from 6% too small to 15% too large.", "The moments on protactinium and plutonium are the spins alone, without the orbital moment, which opposes the spin and is usually as large or larger. The real moments on protactinium and plutonium, and their order, may be quite different, and in many such metals they vanish. With five 5f electrons plutonium's real moment is about 1 μB at most, and with six it is zero, so a larger spin here doesn't mean a larger real moment.", "r²SCAN+rVV10 can give a metal moments that are too large, or that the real one lacks, and can choose the wrong order."], "caution": "Some of these results are doubtful; see the notes after them.", "structure": {"cell": {"a": 7.78, "b": 13.529, "c": 8.573, "beta": 107.38}, "sites": [["K", "4g", 0, 0.1639, 0], ["Pa", "4h", 0, 0.3326, 0.5], ["Pu", "2c", 0, 0, 0.5], ["Te", "4i", 0.2731, 0, 0.2851], ["Te", "8j", 0.2419, 0.1692, 0.7152]], "relaxed_in": "r²SCAN+rVV10", "starting_structure": "a calculated one from the Alexandria database"}, "values": {"magnetic_order": "ferromagnetic", "kind_of_order_is_decided_in_this_method": false, "net_moment_μB_per_formula_unit": 8.0, "magnetisation_T": 0.22, "site_moments_μB": {"Pa": 1.21, "Pu": 5.26, "Te1": -0.05, "Te2": -0.05}, "spin_polarisation_at_fermi_level_percent": 100, "whole_band_gap_of_the_insulating_spin_eV": 2.2, "with_spin_orbit": {"sizes_of_spin_moments_μB": {"Pa": 1.11, "Pu": 5.03}, "net_spin_moment_μB_per_formula_unit": 7.69}, "without_it_on_the_same_k_points": {"sizes_of_spin_moments_μB": {"Pa": 1.21, "Pu": 5.26}, "net_spin_moment_μB_per_formula_unit": 8.0}, "list_of_orders_from_another_structure_or_filling": [{"order": "spins opposed in half of the Pa–Pa pairs at 4.39 Å, 1/3 of the Pa–Pu pairs at 4.45 Å and half of the Pa–Pa pairs at 8.62 Å", "energy_meV_per_magnetic_atom": -27}, {"order": "spins opposed in all of the Pa–Pa pairs at 4.39 Å, 1/3 of the Pa–Pu pairs at 4.45 Å and none of the Pa–Pa pairs at 8.62 Å", "energy_meV_per_magnetic_atom": -23}, {"order": "spins opposed in all of the Pa–Pa pairs at 4.39 Å, 1/3 of the Pa–Pu pairs at 4.45 Å and all of the Pa–Pa pairs at 8.62 Å", "energy_meV_per_magnetic_atom": -23}, {"order": "parallel spins", "energy_meV_per_magnetic_atom": 0}, {"order": "Pa opposed to Pu (spins opposed in none of the Pa–Pa pairs at 4.39 Å, all of the Pa–Pu pairs at 4.45 Å and none of the Pa–Pa pairs at 8.62 Å)", "energy_meV_per_magnetic_atom": 33}]}, "ground_state": {"method": "r²SCAN+rVV10", "program": "dft", "energy_above_hull_meV_per_atom": 29}, "notes_on_the_results": {"notes": ["By their coarse meshes of k-points, the list's energies can be several meV off.", "The magnetic order is undecided, since an order that lay near or below parallel spins in rougher runs has no final run on this structure. The values are for the lowest that has one.", "This is the lowest state found from 12 collinear starts. The list's distances and energies, per Pa or Pu atom, are from rougher runs with fewer k-points, on the structure to which parallel spins first relaxed. With the two compared states relaxed and with the full k-points, the best other state lies 16.2 meV per Pa or Pu atom higher. The list leaves out further states, from −6.0 up.", "Parallel spins gain 55 meV per Pa or Pu atom in another structure, to which an opposed order led. Much of that gain may come from another filling of the f orbitals, and not from the atoms' moves.", "Another order, which lay 23 meV per Pa or Pu atom below parallel spins in the rougher runs, has no final run on this state's structure. So their lead may be smaller.", "The list is from before parallel spins gained 55 meV per Pa or Pu atom, so its differences hold much of that gain, and aren't couplings of the spins.", "It is a half-metal, with its gap in the minority spin. DFT can miss strong correlation in the 5f bands of protactinium and plutonium, so the real states at the Fermi level may be quite different."]}}